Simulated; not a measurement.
{"series": "on bare Ag(111): MCl₅ dissociates at its bond to Cl", "what_changes": "the central atom M", "about": "These values are gathered from the members' own records, and the series may have further members that aren't given here. A pair of members is compared in the methods that have both. The methods disagree on it if two put it in opposite orders, each by more than any stated margin, and it's otherwise too close to tell if one is within that margin. Signs are counted likewise. A percentage is null where the mean size is within the margin. Agreement between methods doesn't show that they're right.", "quantities": [{"quantity": "the barrier from the lowest earlier minimum on the surface to the saddle, in eV", "methods_and_checks": ["Plane-wave PAW DFT on slabs in the DFT code, with no zero-point terms. A learned potential proposed the structures, r²SCAN+rVV10 converged them, and any other method is a single point on those. This sort of step missed our check against measurements. Against 10 barriers from the gas to the dissociation of H₂, CH₄ and NH₃ on elemental metals, derived from experiments, r²SCAN+rVV10 was off by 0.34 eV on average (55% of their mean size), and too low in 9. Of 24 differences over 0.3 eV between those cases, r²SCAN+rVV10 had the right sign in 24, and was off by 0.26 eV (35%) on average. Most of the references are for a rigid face, where ours relaxes. That of H₂ on Ru is on the way in from the gas, where ours is a later saddle. No precursor was checked. RPBE has no dispersion term, so can put a state that dispersion binds, as it does a large adsorbed molecule, far too high. The methods' agreement is therefore also counted without it."], "members": [{"member": "Mo", "r²SCAN+rVV10": 0.41, "rev-vdW-DF2": 0.38, "RPBE": 0.31}, {"member": "W", "r²SCAN+rVV10": 0.39, "rev-vdW-DF2": 0.43, "RPBE": 0.4}], "agreement": {"margin": 0.03, "all methods but RPBE": {"on_each_member's_sign": {"agree": 2, "disagree": 0}, "on_each_pair's_order": {"agree": 0, "disagree": 0, "too_close_to_tell": 1}}, "all methods": {"on_each_member's_sign": {"agree": 2, "disagree": 0}, "on_each_pair's_order": {"agree": 0, "disagree": 0, "too_close_to_tell": 1}}, "rev-vdW-DF2 against r²SCAN+rVV10": {"on_each_member's_sign": {"agree": 2, "disagree": 0}, "on_each_pair's_order": {"agree": 0, "disagree": 0, "too_close_to_tell": 1}, "mean_difference": 0.005, "mean_absolute_difference_as_percent_of_the_mean_size": 8.7, "mean_absolute_difference_in_changes_between_members_as_percent_of_their_mean_size": null}, "RPBE against r²SCAN+rVV10": {"on_each_member's_sign": {"agree": 2, "disagree": 0}, "on_each_pair's_order": {"agree": 0, "disagree": 0, "too_close_to_tell": 1}, "mean_difference": -0.045, "mean_absolute_difference_as_percent_of_the_mean_size": 13.7, "mean_absolute_difference_in_changes_between_members_as_percent_of_their_mean_size": null}}}, {"quantity": "the largest rise on the whole way from the reactants to the products, any desorption included, in eV", "methods_and_checks": ["Plane-wave PAW DFT on slabs in the DFT code, with no zero-point terms. A learned potential proposed the structures, r²SCAN+rVV10 converged them, and any other method is a single point on those. This sort of step missed our check against measurements. Against 10 barriers from the gas to the dissociation of H₂, CH₄ and NH₃ on elemental metals, derived from experiments, r²SCAN+rVV10 was off by 0.34 eV on average (55% of their mean size), and too low in 9. Of 24 differences over 0.3 eV between those cases, r²SCAN+rVV10 had the right sign in 24, and was off by 0.26 eV (35%) on average. Most of the references are for a rigid face, where ours relaxes. That of H₂ on Ru is on the way in from the gas, where ours is a later saddle. No precursor was checked. RPBE has no dispersion term, so can put a state that dispersion binds, as it does a large adsorbed molecule, far too high. The methods' agreement is therefore also counted without it."], "members": [{"member": "Mo", "r²SCAN+rVV10": 0.41, "rev-vdW-DF2": 0.38, "RPBE": 0.31}, {"member": "W", "r²SCAN+rVV10": 0.39, "rev-vdW-DF2": 0.43, "RPBE": 0.82}], "agreement": {"margin": 0.03, "all methods but RPBE": {"on_each_member's_sign": {"agree": 2, "disagree": 0}, "on_each_pair's_order": {"agree": 0, "disagree": 0, "too_close_to_tell": 1}}, "all methods": {"on_each_member's_sign": {"agree": 2, "disagree": 0}, "on_each_pair's_order": {"agree": 0, "disagree": 0, "too_close_to_tell": 1}}, "rev-vdW-DF2 against r²SCAN+rVV10": {"on_each_member's_sign": {"agree": 2, "disagree": 0}, "on_each_pair's_order": {"agree": 0, "disagree": 0, "too_close_to_tell": 1}, "mean_difference": 0.005, "mean_absolute_difference_as_percent_of_the_mean_size": 8.7, "mean_absolute_difference_in_changes_between_members_as_percent_of_their_mean_size": null}, "RPBE against r²SCAN+rVV10": {"on_each_member's_sign": {"agree": 2, "disagree": 0}, "on_each_pair's_order": {"agree": 0, "disagree": 0, "too_close_to_tell": 1}, "mean_difference": 0.165, "mean_absolute_difference_as_percent_of_the_mean_size": 66.2, "mean_absolute_difference_in_changes_between_members_as_percent_of_their_mean_size": null}}}, {"quantity": "the saddle's energy from the gas, in eV", "methods_and_checks": ["Plane-wave PAW DFT on slabs in the DFT code, with no zero-point terms. A learned potential proposed the structures, r²SCAN+rVV10 converged them, and any other method is a single point on those. This sort of step missed our check against measurements. Against 10 barriers from the gas to the dissociation of H₂, CH₄ and NH₃ on elemental metals, derived from experiments, r²SCAN+rVV10 was off by 0.34 eV on average (55% of their mean size), and too low in 9. Of 24 differences over 0.3 eV between those cases, r²SCAN+rVV10 had the right sign in 24, and was off by 0.26 eV (35%) on average. Most of the references are for a rigid face, where ours relaxes. That of H₂ on Ru is on the way in from the gas, where ours is a later saddle. No precursor was checked. RPBE has no dispersion term, so can put a state that dispersion binds, as it does a large adsorbed molecule, far too high. The methods' agreement is therefore also counted without it."], "members": [{"member": "Mo", "r²SCAN+rVV10": -2.72, "rev-vdW-DF2": -1.58, "RPBE": -0.07}, {"member": "W", "r²SCAN+rVV10": -1.67, "rev-vdW-DF2": -0.81, "RPBE": 0.82}], "agreement": {"margin": 0.03, "all methods but RPBE": {"on_each_member's_sign": {"agree": 2, "disagree": 0}, "on_each_pair's_order": {"agree": 1, "disagree": 0}}, "all methods": {"on_each_member's_sign": {"agree": 1, "disagree": 1}, "on_each_pair's_order": {"agree": 1, "disagree": 0}}, "rev-vdW-DF2 against r²SCAN+rVV10": {"on_each_member's_sign": {"agree": 2, "disagree": 0}, "on_each_pair's_order": {"agree": 1, "disagree": 0}, "mean_difference": 1.0, "mean_absolute_difference_as_percent_of_the_mean_size": 45.6, "mean_absolute_difference_in_changes_between_members_as_percent_of_their_mean_size": 26.7}, "RPBE against r²SCAN+rVV10": {"on_each_member's_sign": {"agree": 1, "disagree": 1}, "on_each_pair's_order": {"agree": 1, "disagree": 0}, "mean_difference": 2.57, "mean_absolute_difference_as_percent_of_the_mean_size": 117.1, "mean_absolute_difference_in_changes_between_members_as_percent_of_their_mean_size": 15.2}}}, {"quantity": "the adsorption energy, in eV", "methods_and_checks": ["Plane-wave PAW DFT on slabs in the DFT code, with no zero-point terms. A learned potential proposed the structures, r²SCAN+rVV10 converged them, and any other method is a single point on those. This sort of step missed our check against measurements. Against 10 barriers from the gas to the dissociation of H₂, CH₄ and NH₃ on elemental metals, derived from experiments, r²SCAN+rVV10 was off by 0.34 eV on average (55% of their mean size), and too low in 9. Of 24 differences over 0.3 eV between those cases, r²SCAN+rVV10 had the right sign in 24, and was off by 0.26 eV (35%) on average. Most of the references are for a rigid face, where ours relaxes. That of H₂ on Ru is on the way in from the gas, where ours is a later saddle. No precursor was checked. RPBE has no dispersion term, so can put a state that dispersion binds, as it does a large adsorbed molecule, far too high. The methods' agreement is therefore also counted without it."], "members": [{"member": "Mo", "r²SCAN+rVV10": -3.13, "rev-vdW-DF2": -1.96, "RPBE": -0.37}, {"member": "W", "r²SCAN+rVV10": -2.06, "rev-vdW-DF2": -1.25, "RPBE": 0.42}], "agreement": {"margin": 0.03, "all methods but RPBE": {"on_each_member's_sign": {"agree": 2, "disagree": 0}, "on_each_pair's_order": {"agree": 1, "disagree": 0}}, "all methods": {"on_each_member's_sign": {"agree": 1, "disagree": 1}, "on_each_pair's_order": {"agree": 1, "disagree": 0}}, "rev-vdW-DF2 against r²SCAN+rVV10": {"on_each_member's_sign": {"agree": 2, "disagree": 0}, "on_each_pair's_order": {"agree": 1, "disagree": 0}, "mean_difference": 0.99, "mean_absolute_difference_as_percent_of_the_mean_size": 38.2, "mean_absolute_difference_in_changes_between_members_as_percent_of_their_mean_size": 33.6}, "RPBE against r²SCAN+rVV10": {"on_each_member's_sign": {"agree": 1, "disagree": 1}, "on_each_pair's_order": {"agree": 1, "disagree": 0}, "mean_difference": 2.62, "mean_absolute_difference_as_percent_of_the_mean_size": 101.0, "mean_absolute_difference_in_changes_between_members_as_percent_of_their_mean_size": 26.2}}}, {"quantity": "the reaction energy, in eV", "methods_and_checks": ["Plane-wave PAW DFT on slabs in the DFT code, with no zero-point terms. A learned potential proposed the structures, r²SCAN+rVV10 converged them, and any other method is a single point on those. This sort of step missed our check against measurements. Against 10 barriers from the gas to the dissociation of H₂, CH₄ and NH₃ on elemental metals, derived from experiments, r²SCAN+rVV10 was off by 0.34 eV on average (55% of their mean size), and too low in 9. Of 24 differences over 0.3 eV between those cases, r²SCAN+rVV10 had the right sign in 24, and was off by 0.26 eV (35%) on average. Most of the references are for a rigid face, where ours relaxes. That of H₂ on Ru is on the way in from the gas, where ours is a later saddle. No precursor was checked. RPBE has no dispersion term, so can put a state that dispersion binds, as it does a large adsorbed molecule, far too high. The methods' agreement is therefore also counted without it."], "members": [{"member": "Mo", "r²SCAN+rVV10": -3.27, "rev-vdW-DF2": -1.86, "RPBE": -0.12}, {"member": "W", "r²SCAN+rVV10": -1.98, "rev-vdW-DF2": -1.1, "RPBE": 0.69}], "agreement": {"margin": 0.03, "all methods but RPBE": {"on_each_member's_sign": {"agree": 2, "disagree": 0}, "on_each_pair's_order": {"agree": 1, "disagree": 0}}, "all methods": {"on_each_member's_sign": {"agree": 1, "disagree": 1}, "on_each_pair's_order": {"agree": 1, "disagree": 0}}, "rev-vdW-DF2 against r²SCAN+rVV10": {"on_each_member's_sign": {"agree": 2, "disagree": 0}, "on_each_pair's_order": {"agree": 1, "disagree": 0}, "mean_difference": 1.15, "mean_absolute_difference_as_percent_of_the_mean_size": 43.6, "mean_absolute_difference_in_changes_between_members_as_percent_of_their_mean_size": 41.1}, "RPBE against r²SCAN+rVV10": {"on_each_member's_sign": {"agree": 1, "disagree": 1}, "on_each_pair's_order": {"agree": 1, "disagree": 0}, "mean_difference": 2.91, "mean_absolute_difference_as_percent_of_the_mean_size": 110.9, "mean_absolute_difference_in_changes_between_members_as_percent_of_their_mean_size": 37.2}}}]}